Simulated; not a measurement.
{"formula": "ZnFeF5·2H2O", "space_group": "Imma", "property": "effective masses", "method": {"name": "r²SCAN+U without spin–orbit coupling or phonons, as the bare bands' conductivity masses, averaged over each edge's carriers at 300 K", "program": "The DFT code and BoltzTraP2 26.3.1"}, "notes": ["A carrier's mass is the harmonic mean over directions.", "The distance to the next band is the least at one k-point, among the states within 0.1 eV of the edge.", "The moments are held in their order, which a real crystal may have lost at 300 K. Another order, even of nearly the same energy, can halve or double a heavy mass.", "Values are capped at 50 mₑ. A heavier mass is only rough, and the interpolation's noise can make it far too light.", "These masses can depend strongly on the U, and with the same U two codes differed by a quarter in one of our tests. Real carriers in such a crystal may hop as small polarons, which are left out.", "Coordinates of k are in the reciprocal axes of the conventional cell.", "The remaining notes are on the crystal's structure and ground state.", "A measured crystal that otherwise matches it is reported with a distortion to a lower symmetry, which the calculated one lacks.", "In our tests on five chlorides and bromides, the gap in r²SCAN with a U was up to 1.5 eV too narrow. We have tested no fluoride, whose gap may be several eV too narrow.", "r²SCAN+U can choose the wrong magnetic order, or give one to a crystal that really has none."], "caution": "Some of these results are doubtful; see the notes after them.", "structure": {"cell": {"a": 7.489, "b": 10.812, "c": 6.449}, "sites": [["Zn", "4a", 0, 0, 0], ["Fe", "4c", 0.25, 0.25, 0.25], ["O", "8h", 0, 0.0565, 0.7012], ["H", "16j", 0.1044, 0.0837, 0.6239], ["F", "4e", 0, 0.25, 0.3335], ["F", "16j", 0.2058, 0.1233, 0.045]], "relaxed_in": "r²SCAN+U (U = 2.5 eV on Fe)", "starting_structure": "a calculated one from the Alexandria database"}, "values": {"electron_mass_mₑ": "over 50", "electron_masses_by_direction_mₑ": {"along a": "over 50", "along c": "over 50", "along b": "over 50"}, "electron_density_of_states_mass_mₑ": 43, "effective_density_of_conduction_states_at_300_K_per_cm3": 7e+21, "conduction_bottom_at": "zone-boundary point k = (0.5, 0, 0.5)", "distance_to_the_next_conduction_band_of_its_spin_eV": 0.0, "hole_mass_mₑ": 3.2, "hole_masses_by_direction_mₑ": {"along c": 1.9, "along b": 3.3, "along a": 9.6}, "hole_density_of_states_mass_mₑ": 3.8, "effective_density_of_valence_states_at_300_K_per_cm3": 1.9e+20, "valence_top_at": "zone-boundary point k = (0.5, 0, 0.5)", "distance_to_the_next_valence_band_of_its_spin_eV": 0.06}, "ground_state": {"method": "r²SCAN+U", "program": "dft", "energy_above_hull_meV_per_atom": 0, "magnetic_order": "antiferromagnetic"}, "notes_on_the_results": {"notes": ["The conduction band comes within 0.02 eV of its bottom at the zone-boundary point k = (0.5, 0, 0.5) too.", "Electrons, whose edge lies at the zone-boundary point k = (0.5, 0, 0.5): 84 mₑ along a, 360 along c and 590 along b, with a harmonic mean of 180. Their band comes within 0.02 eV of that edge at the zone-boundary point k = (0.5, 0, 0.5), where the gap counts as direct. Their density-of-states mass, with all bands and valleys, is 42.9 mₑ. At the edge's own wavevector, the next band of its spin lies 0.04 eV higher. Among the states within 0.1 eV of the edge, that vertical distance falls to zero."], "on_the_method": {"known_error": "We have no test on magnets or on bands as narrow as its electrons' and holes', whose masses depend strongly on the functional and the U, and whose real carriers often hop as small polarons."}}, "run_times": {"this_property": ["r²SCAN+U single point with band energies, 4 runs (26 atoms, 144 k-points, spin-polarised): from 12 s (bands at 77 k-points) to 2.0 min (bands at 320 k-points) on 16 vCPUs, summing to 4.7 min.", "BoltzTraP2, band interpolation and Boltzmann transport (26 atoms, 12 bands, 338 irreducible k-points): 5 s on 4 vCPUs (AMD EPYC).", "Together these used 75 vCPU-minutes."]}}